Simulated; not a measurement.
{"formula": "BaB2S4", "space_group": "R-3c", "property": "large polarons", "method": {"name": "r²SCAN+rVV10, by Fröhlich's model and Feynman's solution of it, from the band masses, the Born charges and the vibrations at Γ, with the response to a field in r²SCAN", "program": "dft", "known_error": "In our tests on six simple semiconductors and halides, the electrons' coupling lay within 20% of the value that follows from measurements in five (listed by Devreese, arXiv:cond-mat/0004497) and was half of it in CuCl (whose measured phonon we took from memory), and holes, edges of d or f bands and compounds of Pb, Bi or Po weren't tested."}, "notes": ["Masses are in electron masses, at the polar phonons' energy from each band edge, and α is the Fröhlich coupling. The model leaves out short-range forces, which can trap a carrier whatever its α.", "Here k is in the reciprocal vectors of the cell that is given.", "The remaining notes are on the crystal's structure and ground state.", "The gap in r²SCAN+rVV10 is typically 20 to 30% too narrow, by our tests."], "caution": "Some of these results are doubtful; see the notes after them.", "values": {"electron_frohlich_coupling": 4.06, "electron_polaron_binding_meV": 97, "electron_polaron_mass_m_e": 4.9, "hole_frohlich_coupling": null, "hole_polaron_binding_meV": null, "hole_polaron_mass_m_e": null, "mean_longitudinal_polar_phonon_meV": 22}, "structure": {"cell": {"a": 8.822, "c": 44.863}, "sites": [["Ba", "6a", 0, 0, 0.25], ["Ba", "12c", 0, 0, 0.1506], ["B", "36f", 0.0314, 0.2129, 0.4597], ["S", "36f", 0.0332, 0.2269, 0.5422], ["S", "36f", 0.0374, 0.2796, 0.7971]], "relaxed_in": "r²SCAN+rVV10", "starting_structure": "a calculated one from the Open Quantum Materials Database"}, "ground_state": {"method": "r²SCAN+rVV10", "program": "dft", "energy_above_hull_meV_per_atom": 32, "magnetic_order": "none"}, "notes_on_the_results": {"notes": ["ε∞ is 4.17 and ε₀ is 7.93, and 1/ε∞ − 1/ε₀, as a mean over directions, is 0.114. The longitudinal polar modes that screen most lie between 12 and 110 meV. One mean stands for them only roughly.", "Electrons, at Γ: the conductivity mass is 1.8, and α uses ⟨√m⟩² = 1.8, over 2 bands. Summed over the polar modes, α is 4.06, and with a mean phonon of 22 meV the length √(ħ/2mω) is 9.7 Å. The polaron is bound by 96.9 meV, and its mass is 4.9. The bands' mixing, which is left out, would make the polaron heavier. Another valley at a point near k = (0.18, 0.41, 1), 0.10 eV further from the gap, is left out.", "Holes, at a point near k = (0.34, 0.34, 0): by our interpolation, one of their bands is flat, or curves the other way, in some direction, so no mass is given, and the model isn't applied.", "Each band within 0.12 eV of an edge is calculated out to 0.4 Å⁻¹ from it, and interpolated smoothly between the calculated directions. The conductivity mass is from the carriers' mean squared speed in those bands, by Boltzmann's weights. Their kT is set to two fifths of the phonons' energy, so that a parabolic band's current would be carried at that energy.", "For the coupling and the range of masses, a band is taken as a parabola in each direction, which understates α and the polaron's mass where it flattens further out. Where it doesn't reach the phonons' energy, the parabola is fitted where it comes nearest to that, and is rough. In the coupling, a split-off band counts by its Boltzmann factor at 300 K, or is left out if it's over 0.04 eV away and flat in some direction. A polaron's mass is the conductivity mass times the factor that Feynman's whole solution gives for the ellipsoid that best fits its band.", "The lowest vibration at Γ, at 18 cm⁻¹, is too near zero to tell whether the crystal would distort.", "The remaining notes are on the crystal's structure and ground state.", "The crystal lies 32 meV per atom above another structure of this formula, a measured one (COD 1510637) in space group Cc."]}, "run_times": {"this_property": ["r²SCAN+rVV10 finite-difference Γ-point phonons with their ground state (42 atoms, 16 k-points): 4.7 min on 16 vCPUs (Intel Xeon).", "r²SCAN DFPT permittivity and Born charges with their ground state (42 atoms, 16 k-points, further k-points of its own for the field's response): 40 s on 16 vCPUs (Intel Xeon).", "r²SCAN+rVV10 single point with band energies, 8 runs (42 atoms, 16 k-points): from 9 s (bands at 3 k-points) to 1.9 min (bands at 197 k-points) on 16 vCPUs (Intel Xeon), summing to 5.1 min.", "r²SCAN+rVV10 single point with band energies (42 atoms, 16 k-points, bands at 197 k-points): 2.2 min on 16 vCPUs (Intel Xeon).", "Together these used 3.4 vCPU-hours."]}}